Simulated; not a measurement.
{"formula": "Hf4Ru7Si6", "space_group": "Im-3m", "property": "relaxed structure and formation energy", "method": {"name": "r²SCAN", "program": "dft", "known_error": "On alloys and other crystals with few anions or none in our tests, it missed measured formation enthalpies by 0.05 eV per atom and volumes by 1.5% on average. Its competing phases and elements may have used any of our builds. Put on one zero, their energies agreed within 0.13 meV per atom in nine of ten, but about one magnetic run in fifty ended in another state."}, "notes": ["A learned potential took the relaxation's first steps, and DFT finished it. No distortion of lower symmetry was looked for, except any that an order of spins or orbitals brings, so the crystal may be unstable against one.", "The values with spin–orbit coupling rest on a further run, with no atom moved. All the others leave it out.", "The hull is built from a list of measured and predicted phases of these elements, in the same method. Most of those were relaxed by a learned potential and then loosely by DFT, which in a few left the potential's cell as it was.", "In our tests the cohesive energies of 22 transition metals missed by 0.4 eV per atom on average, and a compound carries its elements' errors in proportion.", "The states at the Fermi level are averaged over about 0.1 eV.", "A label such as Ru1 counts that element's sites, in the structure's order.", "The formation energy is relative to hcp Hf, hcp Ru and diamond Si.", "Our list of phases has no other structure of this formula, so none was compared."], "values": {"formation_energy_eV_per_atom": -0.815, "energy_above_hull_meV_per_atom": 65, "cohesive_energy_eV_per_atom": 6.55, "band_gap_eV": 0.0, "states_at_fermi_level_per_eV_per_atom": 0.38, "unenhanced_sommerfeld_coefficient_mJ_per_K2_per_mol_of_atoms": 0.9, "density_g_per_cm3": 10.35, "volume_Å3_per_atom": 15.01, "magnetic_order": "none", "formation_energy_with_spin_orbit_eV_per_atom": -0.815, "band_gap_with_spin_orbit_eV": 0.0, "states_at_fermi_level_with_spin_orbit_per_eV_per_atom": 0.37, "dimensions_of_bonding": 3, "is_polar": false, "nearest_neighbours_Å": {"Ru–Si": 2.49, "Hf–Ru": 2.83}, "neighbours": {"Hf": "8 Ru (6 at 2.83 and 2 at 3.46 Å) and 6 Si at 2.87 Å", "Ru1": "6 Si at 2.49 Å and 8 Hf at 3.46 Å", "Ru2": "4 Si at 2.50 Å, 4 Ru at 2.83 Å and 4 Hf at 2.83 Å [cuboctahedron]", "Si": "5 Ru (1 at 2.49 and 4 at 2.50 Å) and 4 Hf at 2.87 Å"}, "shortest_distances_of_other_pairs_Å": {"Si–Si": 3.01, "Hf–Hf": 4.0}, "lowest_mixture_of_other_formulas": [{"formula": "HfRuSi", "space_group": "Ima2", "share_of_atoms": 0.529, "formation_energy_eV_per_atom": -0.994, "structure_is_from": "the Materials Project"}, {"formula": "RuSi", "space_group": "P2_13", "share_of_atoms": 0.235, "formation_energy_eV_per_atom": -0.66, "structure_is_from": "the Materials Project"}, {"formula": "Ru2HfSi", "space_group": "Fm-3m", "share_of_atoms": 0.235, "formation_energy_eV_per_atom": -0.844, "structure_is_from": "the Materials Project"}], "energy_above_that_mixture_meV_per_atom": 65}, "structure": {"cell": {"a": 7.991}, "sites": [["Hf", "8c", 0.25, 0.25, 0.25], ["Ru", "2a", 0, 0, 0], ["Ru", "12d", 0.25, 0, 0.5], ["Si", "12e", 0.3115, 0, 0]], "relaxed_in": "r²SCAN", "before_relaxation": {"source": "a calculated one from the Alexandria database", "space_group": "Im-3m", "cell": {"a": 8.028}, "sites": [["Hf", "8c", 0.25, 0.25, 0.25], ["Ru", "2a", 0, 0, 0], ["Ru", "12d", 0.25, 0, 0.5], ["Si", "12e", 0.3106, 0, 0]]}}, "notes_on_the_results": {"notes": ["No lower state came from starting with parallel or opposed spins."]}, "run_times": {"relaxation_and_ground_state": ["The learned potential PET-MAD, first guess at the structure, which DFT may not use (17 atoms): 12 s on 4 vCPUs (AMD EPYC).", "r²SCAN single point, 9 runs (17 atoms): from 11 s (5×5×5 k-mesh, light settings) to 54 s (5×5×5 k-mesh, spin-polarised, light settings) on 4 vCPUs (Intel Xeon), summing to 3.5 min.", "r²SCAN single point, 3 runs (34 atoms, 108 k-points, spin-polarised, light settings): 14 to 43 s each on 16 vCPUs (Intel Xeon), summing to 94 s.", "r²SCAN relaxation (17 atoms, 6×6×6 k-mesh, 5 steps): 10 s on 16 vCPUs (Intel Xeon).", "r²SCAN single point with band energies (17 atoms, 6×6×6 k-mesh, bands at 50 k-points): 9 s on 16 vCPUs (Intel Xeon).", "r²SCAN single point with density of states (17 atoms, 5×5×5 k-mesh, 10×10×10 k-mesh for the density of states): 14 s on 16 vCPUs (Intel Xeon).", "r²SCAN+SOC single point with density of states (17 atoms, 5×5×5 k-mesh, 10×10×10 k-mesh for the density of states): 26 s on 16 vCPUs (Intel Xeon).", "Together these used 56 vCPU-minutes."]}}